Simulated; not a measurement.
{"formula": "CaAl2Se2S2", "space_group": "Cccm", "property": "surface energy and band edges", "of": {"face": "(0 2 3)", "terminations": ["Se (out of Al2Se2), with S at 0.53 Å, Ca at 0.77 Å, Al2Se (out of Al2Se2) at 1.48 Å and S at 1.99 Å beneath it as cut", "Se (out of Al2Se2), with S at 0.53 Å, Al2Se (out of Al2Se2) at 1.48 Å and S at 1.99 Å beneath it as cut"]}, "method": {"name": "r²SCAN on a slab", "program": "dft"}, "notes": ["The cut isn't flat, but goes round some atoms.", "The cut breaks 5.2 Ca–S (3.11 Å) and 5.2 Ca–Se (3.11 Å) bonds per nm², for the two new faces together.", "The slab's two sides differ, so its energy and stress are their means, and any pair of numbers is in the order of the terminations.", "The slab is bare and stoichiometric. A learned potential (PET-OMat) chose its cut.", "The remaining notes are on the crystal's structure and ground state.", "The gap in r²SCAN is typically 20 to 30% too narrow, by our tests."], "caution": "Some of these results are doubtful; see the notes after them.", "structure": {"cell": {"a": 6.097, "b": 10.327, "c": 10.559}, "sites": [["Ca", "4a", 0, 0, 0.25], ["Al", "8l", 0.0075, 0.2639, 0], ["Se", "8k", 0.25, 0.25, 0.3289], ["S", "8l", 0.227, 0.0849, 0]], "relaxed_in": "r²SCAN", "starting_structure": "a calculated one, made by putting other elements into a structure from the Materials Project or the Crystallography Open Database and relaxing it with the learned potential PET-OMat", "slab": {"atoms": 84, "thickness_A": 17.4, "surface_cell": {"a": 6.1, "b": 18.99, "gamma": 99.2}}}, "values": {"mean_surface_energy_J_per_m2": null, "ionisation_energy_eV": null, "electron_affinity_eV": null}, "ground_state": {"method": "r²SCAN", "program": "dft", "energy_above_hull_meV_per_atom": 15, "magnetic_order": "none"}, "notes_on_the_results": {"notes": ["As cut, the slab has an electric field inside, from a polar cut or from charge that passes between its sides, and it wasn't relaxed. Another termination of this face needn't have one. Such a field tilts a slab's levels, and makes its energy depend on its thickness. So its figures are unreliable, and none is given as a value."], "on_the_method": {"known_error": "None applies, since it gives no value."}}, "run_times": {"this_property": ["The learned potential PET-OMat, first guess at the structure, which DFT may not use (14 atoms): 11 s on 4 vCPUs (Intel Xeon).", "The learned potential PET-OMat, screening and relaxations of candidate slabs, 4 runs (at most 128 atoms): from 31 s (1 face) to 5.3 min (12 faces) on 16 vCPUs, summing to 10 min.", "r²SCAN relaxation in a fixed cell (42 atoms, 6 k-points, cell with vacuum, 4 steps): 18 s on 16 vCPUs (AMD EPYC).", "r²SCAN single point, 2 runs: 14 s (14 atoms, 56 k-points) and 43 s (42 atoms, 8 k-points, cell with vacuum) on 4 vCPUs (Intel Xeon 6975P-C).", "r²SCAN relaxation in a fixed cell, 5 runs (cell with vacuum): from 19 s (28 atoms, 6 k-points, 4 steps) to 81 s (70 atoms, 6 k-points, 6 steps) on 16 vCPUs (Intel Xeon), summing to 4.3 min.", "r²SCAN single point, 10 runs: from 10 s (14 atoms, 72 k-points) to 4.6 min (84 atoms, 27 k-points, cell with vacuum) on 16 vCPUs (Intel Xeon), summing to 13 min.", "r²SCAN single point, 4 runs: from 36 s (28 atoms, 24 k-points) to 66 s (28 atoms, 8 k-points, cell with vacuum) on 4 vCPUs (Intel Xeon), summing to 3.1 min.", "r²SCAN single point with band energies, 3 runs (8 k-points, bands at 14 k-points, cell with vacuum): from 96 s (56 atoms) to 2.4 min (70 atoms) on 16 vCPUs (Intel Xeon), summing to 5.9 min.", "r²SCAN single point with band energies, 2 runs (14 atoms, bands at 1 k-point): 11 s (18 k-points) and 13 s (24 k-points) on 4 vCPUs (Intel Xeon).", "HSE06 single point with band energies (14 atoms, 18 k-points, bands at 6 k-points): 20 s on 16 vCPUs (Intel Xeon).", "HSE06 single point, 3 runs (cell with vacuum): from 28 s (28 atoms, 4 k-points) to 90 s (56 atoms, 3 k-points) on 16 vCPUs, summing to 3.2 min.", "Together these used 10 vCPU-hours.", "These runs were for 4 cuts of its faces together."]}}